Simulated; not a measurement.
{"formula": "Ba2Mg3Sn4", "space_group": "C2/m", "property": "Mössbauer parameters", "of": {"nucleus": "119Sn"}, "method": {"name": "r²SCAN", "program": "dft", "known_error": "In our tests its isomer shifts missed 27 measured ones by 0.12 mm/s on average, and its splittings were typically a quarter off, and too large for tin(II)."}, "notes": ["The parameters are for atoms at rest. Velocities are for the γ ray of 23.87 keV. The splitting has the sign of eQVzz, for the excited level's tabulated quadrupole moment Q of −132 mb (Stone, IAEA, INDC(NDS)-0833, 2021). A site's number counts its element's sites in the structure's order.", "The isomer shift is against CaSnO₃ or SnO₂, from the density at the nucleus by a straight line that is fitted to the measured shifts of 27 sites. How well it ranks similar crystals hasn't been tested.", "Spin–orbit coupling is left out, which can move the gradients at and beside Sn. In our tests it moved some heavy elements' by next to nothing, and Bi's in Bi₂Se₃ by over half."], "structure": {"cell": {"a": 13.336, "b": 4.894, "c": 16.937, "beta": 94.18}, "sites": [["Ba", "4i", 0.056, 0, 0.3691], ["Ba", "4i", 0.1517, 0, 0.0968], ["Mg", "4i", 0.1106, 0, 0.8457], ["Mg", "4i", 0.2206, 0, 0.5701], ["Mg", "4i", 0.3297, 0, 0.3024], ["Sn", "4i", 0.2769, 0, 0.744], ["Sn", "4i", 0.3918, 0, 0.4724], ["Sn", "4i", 0.4176, 0, 0.0513], ["Sn", "4i", 0.492, 0, 0.7855]], "relaxed_in": "r²SCAN", "starting_structure": "a guess, made by putting other elements into another crystal's structure, and relaxing or resizing it with learned potentials"}, "values": {"sites": {"Sn1": {"isomer_shift_mm_per_s": 1.89, "quadrupole_splitting_mm_per_s": -1.39, "Vzz_1e21_V_per_m2": 16.7, "asymmetry": 0.14, "Vzz_axis": "towards a neighbouring Sn"}, "Sn2": {"isomer_shift_mm_per_s": 1.91, "quadrupole_splitting_mm_per_s": -1.58, "Vzz_1e21_V_per_m2": 19.0, "asymmetry": 0.07, "Vzz_axis": "towards a neighbouring Sn"}, "Sn3": {"isomer_shift_mm_per_s": 2.08, "quadrupole_splitting_mm_per_s": 0.98, "Vzz_1e21_V_per_m2": -10.9, "asymmetry": 0.73, "Vzz_axis": "along b"}, "Sn4": {"isomer_shift_mm_per_s": 2.02, "quadrupole_splitting_mm_per_s": -1.25, "Vzz_1e21_V_per_m2": 14.5, "asymmetry": 0.54, "Vzz_axis": "at 71° to its shortest bond (to Mg)"}}, "mean_isomer_shift_mm_per_s": 1.98}, "ground_state": {"method": "r²SCAN", "program": "dft", "energy_above_hull_meV_per_atom": 15, "magnetic_order": "none"}, "notes_on_the_results": {"notes": ["By Löwdin's projections, Sn1's valence shell holds 1.54 s and 3.69 p electrons, of which the p orbital along the axis of Vzz holds 1.00 electrons, and the two across it 1.34 each on average; Sn2's valence shell holds 1.54 s and 3.68 p electrons, of which the p orbital along the axis of Vzz holds 1.00 electrons, and the two across it 1.34 each on average; Sn4's valence shell holds 1.48 s and 3.27 p electrons, of which the p orbital along the axis of Vzz holds 0.88 electrons, and the two across it 1.20 each on average. These counts move charge from anions to cations, so they compare only between sites with like neighbours, and to about 0.03 electron. In our tests such counts followed large changes of a gradient, but not always those of about 10%. In a few test crystals an s electron was worth about +3.6 mm/s of shift, and a p electron −0.4."]}, "run_times": {"this_property": ["r²SCAN single point with electric field gradients, 2 runs (18 atoms): 24 s (160 k-points) and 44 s (405 k-points) on 16 vCPUs.", "r²SCAN single point (18 atoms, 160 k-points): 37 s on 16 vCPUs (AMD EPYC).", "Together these used 28 vCPU-minutes."]}}